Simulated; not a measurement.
{"material": "W on F-terminated diamond(110)", "family": "contacts to diamond", "design": {"semiconductor": "diamond", "face": "(110)", "contact": "W", "termination": "F"}, "name": "W on F-terminated diamond(110)", "semiconductor": "diamond", "semiconductor_face": "(110)", "contact": "W", "contact_structure": "bcc", "contact_space_group": "Im-3m", "spin": "none, so any magnetic order is left out", "terminating_element": "F", "segregated_element": null, "method": "Periodic cells of alternating semiconductor and contact, each with two interfaces and its own orientation of the contact, which takes the strain. The learned potential PET-MAD chose each cell's endings and arrangement. Our DFT code then relaxed all but the semiconductor's middle in r²SCAN (PAW, 480 eV). A barrier joins r²SCAN's Fermi level to the bulk's HSE06 band edges through the electrostatic potential in that middle, with spin–orbit coupling in the valence edge. It and the interface energy are means of the cell's two interfaces. The interface energy is against the bulk semiconductor and the strained contact, whose strain energy is the learned potential's, at the chemical potentials given, which are in the middle of any range that is left free, and against the pure element for any added atoms. That with no reservoir has each cell at the potentials that favour it least, of those that the two crystals allow. A relaxation has settled once its forces are under 0.12 eV/Å and the next step promises under 0.03 eV, or once they are under 0.35 eV/Å and two steps have gained under 0.03 eV.", "check_against_measurements": {"summary": "This method failed its comparison with measurements on such contacts. Against published hole barriers of 38 contacts on bare or terminated diamond, it was 0.62 eV off (root mean square), and 0.31 eV too high on average. The difference between two contacts or terminations was 0.66 eV off, which ties with the 0.67 eV of predicting none. Compounds and interface energies are unchecked. That comparison came before terminated faces were made to keep their order, and a rerun of most of those cases was no better. The calculated gap is 5.30 eV, against a measured 5.47 (as quoted by Baumann and Nemanich, Journal of Applied Physics 83, 2072, 1998). So these values are this method's, and aren't known to be a real contact's.", "properties": {}}, "notes": ["the interface energy includes the added atoms' binding, against their own gas or crystal, so it can be negative", "every interface is clean and at 0 K; the search lets the outer 3 to 4 Å of each crystal mix, which for a reactive metal can take up most or all of the contact, as that may be only 11 Å thick", "the search is short and can miss the lowest arrangement, and the barriers have no image lowering or band bending", "the k-mesh is shifted to leave out the zone's centre, so states at a band's very edge aren't sampled; a negative barrier means that the Fermi level lies in the band, and its size is rough", "VASP supplied the band edges' small steps from the k-mesh to the true extrema, and the spin–orbit shift", "each face has one terminating atom for each of its outer atoms, and the search favoured arrangements that keep that layer on it under the contact"], "electron_barrier_eV": 1.4, "hole_barrier_eV": 3.9, "hse06_band_gap_eV": 5.3, "interface_energy_J_per_m2": -1.1, "interface_energy_with_no_reservoir_J_per_m2": -1.1, "values_are": "means over the cells", "cells_without_a_result": 0, "barrier_standard_error_eV": 0.16, "barrier_standard_error_is": "from the 0.23 eV by which such a contact's cells usually scatter", "chemical_potentials_against_the_elements_eV": {"C": 0.0, "W": 0.0}, "cells": [{"contact_face": "(110)", "contact_strains_percent": [-2.7, -2.7], "area_angstrom2": 26.9, "formula": "C84F12W24", "electron_barrier_eV": 1.49, "hole_barrier_eV": 3.81, "interface_energy_J_per_m2": -1.18, "k_mesh": [6, 4, 1], "largest_force_eV_per_angstrom": 0.314, "relaxation_settled": true, "thickest_mixed_layer_angstrom": 0.0, "contact_atoms": 24, "contact_atoms_over_3.6_angstrom_from_the_semiconductors": 24, "structure_from_the_learned_potential": {"lattice_angstrom": [[2.518, 3.561, 0.0], [-5.035, 3.561, 0.0], [-0.02, -0.865, 35.602]], "species": ["W", "W", "W", "W", "W", "W", "W", "W", "F", "F", "F", "F", "F", "F", "C", "C", "C", "C", "C", "C", "C", "C", "C", "C", "C", "C", "C", "C", "C", "C", "C", "C", "C", "C", "C", "C", "C", "C", "C", "C", "C", "C", "C", "C", "C", "C", "C", "C", "C", "C", "C", "C", "C", "C", "C", "C", "C", "C", "C", "C", "C", "C", "C", "C", "C", "C", "C", "C", "C", "C", "C", "C", "C", "C", "C", "C", "C", "C", "C", "C", "C", "C", "C", "C", "C", "C", "C", "C", "C", "C", "C", "C", "C", "C", "C", "C", "C", "C", "F", "F", "F", "F", "F", "F", "W", "W", "W", "W", "W", "W", "W", "W", "W", "W", "W", "W", "W", "W", "W", "W"], "cartesian_positions_angstrom": [[-2.501, 5.861, -15.644], [0.014, 1.411, -15.645], [0.014, 4.082, -15.642], [-2.502, 3.191, -15.639], [1.274, 3.184, -13.462], [-3.767, 4.08, -13.455], [-1.247, 4.968, -13.437], [-1.24, 2.29, -13.436], [-1.258, 4.956, -10.721], [-1.263, 1.401, -10.7], [-3.784, 4.944, -10.693], [0.002, 3.248, -10.572], [-2.54, 6.808, -10.576], [-2.512, 3.25, -10.566], [-1.259, 5.388, -9.4], [1.253, 1.82, -9.386], [-1.258, 1.826, -9.387], [-0.002, 2.653, -9.355], [-2.525, 6.208, -9.361], [-2.518, 2.651, -9.353], [-1.26, 4.444, -8.191], [-3.782, 4.432, -8.187], [1.259, 4.433, -8.19], [-0.003, 3.578, -8.169], [0.0, 0.008, -8.167], [-2.515, 3.573, -8.165], [-3.781, 5.342, -6.922], [-1.258, 1.783, -6.922], [-1.257, 5.348, -6.919], [-0.003, 2.674, -6.916], [-2.518, 2.67, -6.915], [-2.522, 6.225, -6.915], [-3.778, 4.445, -5.665], [-1.259, 0.886, -5.664], [-1.258, 4.447, -5.665], [0.001, 3.563, -5.659], [-2.517, 3.563, -5.662], [-5.034, 3.562, -5.662], [-1.257, 5.338, -4.407], [-2.514, 2.669, -4.405], [-1.257, 1.775, -4.402], [0.004, 2.663, -4.407], [1.265, 1.774, -4.408], [-2.516, 6.229, -4.404], [-2.518, 3.561, -3.147], [-1.259, 4.451, -3.147], [-2.518, 7.121, -3.147], [-3.777, 4.451, -3.147], [0.0, 3.561, -3.147], [-1.259, 0.89, -3.147], [-1.259, 5.341, -1.888], [-2.518, 2.67, -1.888], [-3.777, 5.341, -1.888], [-2.518, 6.231, -1.888], [-1.259, 1.78, -1.888], [0.0, 2.67, -1.888], [-2.518, 3.561, -0.629], [-1.259, 4.451, -0.629], [-2.518, 7.121, -0.629], [-3.777, 4.451, -0.629], [0.0, 3.561, -0.629], [1.259, 4.451, -0.629], [-1.259, 5.341, 0.629], [-2.518, 2.67, 0.629], [-3.777, 5.341, 0.629], [-2.518, 6.231, 0.629], [-1.259, 1.78, 0.629], [0.0, 2.67, 0.629], [-2.518, 3.561, 1.888], [-1.259, 4.451, 1.888], [-2.518, 7.121, 1.888], [-3.777, 4.451, 1.888], [0.0, 3.561, 1.888], [1.259, 4.451, 1.888], [-1.259, 5.341, 3.147], [-2.518, 2.67, 3.147], [-3.777, 5.341, 3.147], [-2.518, 6.231, 3.147], [-1.259, 1.78, 3.147], [0.0, 2.67, 3.147], [-3.772, 4.452, 4.401], [1.261, 4.454, 4.403], [-1.252, 4.456, 4.403], [0.003, 0.004, 4.411], [0.004, 3.562, 4.407], [-2.512, 3.566, 4.408], [1.262, 1.796, 5.654], [-1.257, 1.796, 5.654], [-1.252, 5.359, 5.655], [-2.513, 6.212, 5.678], [-2.51, 2.657, 5.672], [0.003, 2.654, 5.678], [-3.763, 4.431, 6.842], [1.273, 4.434, 6.837], [-1.244, 4.437, 6.848], [0.011, 0.045, 6.879], [-2.502, 3.606, 6.872], [0.014, 3.606, 6.885], [-3.762, 5.038, 8.056], [-1.244, 1.486, 8.042], [-1.256, 5.036, 8.066], [-2.509, 3.179, 8.19], [-2.51, 6.752, 8.204], [0.019, 3.188, 8.219], [0.011, 0.54, 10.883], [0.002, 3.218, 10.885], [-2.518, 2.331, 10.903], [-2.511, 4.994, 10.912], [-1.256, 1.438, 13.086], [1.259, 2.329, 13.089], [-3.775, 3.219, 13.092], [-1.255, 4.108, 13.093], [-2.518, 4.998, 15.378], [-0.001, 0.548, 15.377], [-0.0, 3.218, 15.376], [-2.518, 2.328, 15.377], [1.256, 2.327, 17.671], [-1.262, 1.437, 17.672], [-1.262, 4.107, 17.672], [-3.779, 3.217, 17.672]]}, "structure_relaxed_in_r2scan": {"lattice_angstrom": [[2.518, 3.561, 0.0], [-5.035, 3.561, 0.0], [-0.026, -0.822, 37.492]], "species": ["W", "W", "W", "W", "W", "W", "W", "W", "F", "F", "F", "F", "F", "F", "C", "C", "C", "C", "C", "C", "C", "C", "C", "C", "C", "C", "C", "C", "C", "C", "C", "C", "C", "C", "C", "C", "C", "C", "C", "C", "C", "C", "C", "C", "C", "C", "C", "C", "C", "C", "C", "C", "C", "C", "C", "C", "C", "C", "C", "C", "C", "C", "C", "C", "C", "C", "C", "C", "C", "C", "C", "C", "C", "C", "C", "C", "C", "C", "C", "C", "C", "C", "C", "C", "C", "C", "C", "C", "C", "C", "C", "C", "C", "C", "C", "C", "C", "C", "F", "F", "F", "F", "F", "F", "W", "W", "W", "W", "W", "W", "W", "W", "W", "W", "W", "W", "W", "W", "W", "W"], "cartesian_positions_angstrom": [[-2.516, 5.817, -16.63], [0.002, 1.366, -16.628], [0.002, 4.037, -16.63], [-2.516, 3.147, -16.629], [1.261, 3.145, -14.396], [-3.775, 4.037, -14.397], [-1.258, 4.926, -14.393], [-1.257, 2.254, -14.395], [-1.252, 4.85, -10.616], [-1.252, 1.28, -10.615], [-3.79, 4.846, -10.613], [-0.003, 3.126, -10.645], [-2.526, 6.696, -10.642], [-2.508, 3.122, -10.642], [-1.259, 5.368, -9.377], [1.257, 1.806, -9.378], [-1.257, 1.805, -9.38], [-0.0, 2.644, -9.389], [-2.52, 6.204, -9.389], [-2.516, 2.64, -9.386], [-1.259, 4.439, -8.181], [-3.776, 4.44, -8.18], [1.259, 4.439, -8.181], [0.0, 3.576, -8.186], [0.001, 0.016, -8.186], [-2.518, 3.575, -8.184], [-3.777, 5.342, -6.924], [-1.258, 1.781, -6.924], [-1.259, 5.342, -6.924], [0.0, 2.669, -6.927], [-2.518, 2.668, -6.927], [-2.519, 6.23, -6.928], [-3.777, 4.451, -5.667], [-1.259, 0.89, -5.667], [-1.259, 4.45, -5.668], [0.0, 3.56, -5.668], [-2.518, 3.56, -5.667], [-5.035, 3.561, -5.668], [-1.259, 5.34, -4.408], [-2.518, 2.67, -4.407], [-1.258, 1.78, -4.407], [0.0, 2.67, -4.408], [1.26, 1.78, -4.407], [-2.517, 6.232, -4.408], [-2.518, 3.561, -3.147], [-1.259, 4.451, -3.147], [-2.518, 7.121, -3.147], [-3.777, 4.451, -3.147], [0.0, 3.561, -3.147], [-1.259, 0.89, -3.147], [-1.259, 5.341, -1.888], [-2.518, 2.67, -1.888], [-3.777, 5.341, -1.888], [-2.518, 6.231, -1.888], [-1.259, 1.78, -1.888], [0.0, 2.67, -1.888], [-2.518, 3.561, -0.629], [-1.259, 4.451, -0.629], [-2.518, 7.121, -0.629], [-3.777, 4.451, -0.629], [0.0, 3.561, -0.629], [1.259, 4.451, -0.629], [-1.259, 5.341, 0.629], [-2.518, 2.67, 0.629], [-3.777, 5.341, 0.629], [-2.518, 6.231, 0.629], [-1.259, 1.78, 0.629], [0.0, 2.67, 0.629], [-2.518, 3.561, 1.888], [-1.259, 4.451, 1.888], [-2.518, 7.121, 1.888], [-3.777, 4.451, 1.888], [0.0, 3.561, 1.888], [1.259, 4.451, 1.888], [-1.259, 5.341, 3.147], [-2.518, 2.67, 3.147], [-3.777, 5.341, 3.147], [-2.518, 6.231, 3.147], [-1.259, 1.78, 3.147], [0.0, 2.67, 3.147], [-3.777, 4.45, 4.406], [1.259, 4.448, 4.406], [-1.258, 4.45, 4.405], [0.001, 0.002, 4.407], [0.0, 3.561, 4.405], [-2.518, 3.563, 4.405], [1.259, 1.794, 5.663], [-1.258, 1.794, 5.663], [-1.259, 5.355, 5.663], [-2.518, 6.217, 5.665], [-2.517, 2.657, 5.663], [0.0, 2.658, 5.663], [-3.776, 4.423, 6.862], [1.259, 4.422, 6.863], [-1.261, 4.427, 6.862], [0.001, 0.024, 6.869], [-2.518, 3.585, 6.865], [-0.002, 3.588, 6.861], [-3.769, 4.927, 8.102], [-1.26, 1.363, 8.105], [-1.255, 4.939, 8.102], [-2.519, 3.072, 8.105], [-2.504, 6.637, 8.115], [-0.002, 3.084, 8.104], [-0.023, 0.546, 11.732], [-0.024, 3.217, 11.74], [-2.541, 2.328, 11.739], [-2.54, 4.996, 11.737], [-1.282, 1.436, 13.972], [1.236, 2.326, 13.967], [-3.8, 3.217, 13.968], [-1.282, 4.107, 13.97], [-2.541, 4.996, 16.275], [-0.023, 0.545, 16.274], [-0.023, 3.216, 16.275], [-2.541, 2.326, 16.275], [1.236, 2.325, 18.559], [-1.282, 1.435, 18.559], [-1.282, 4.106, 18.56], [-3.8, 3.216, 18.56]]}}, {"contact_face": "(110)", "contact_strains_percent": [6.3, -5.0], "area_angstrom2": 35.9, "formula": "C128F16W30", "electron_barrier_eV": 1.31, "hole_barrier_eV": 3.99, "interface_energy_J_per_m2": -1.02, "k_mesh": [6, 4, 1], "largest_force_eV_per_angstrom": 0.13, "relaxation_settled": true, "thickest_mixed_layer_angstrom": 0.0, "contact_atoms": 30, "contact_atoms_over_3.6_angstrom_from_the_semiconductors": 30, "structure_from_the_learned_potential": {"lattice_angstrom": [[2.518, 3.561, 0.0], [-7.553, 3.561, 0.0], [-0.064, 0.093, 37.651]], "species": ["W", "W", "W", "W", "W", "W", "W", "W", "W", "W", "F", "F", "F", "F", "F", "F", "F", "F", "C", "C", "C", "C", "C", "C", "C", "C", "C", "C", "C", "C", "C", "C", "C", "C", "C", "C", "C", "C", "C", "C", "C", "C", "C", "C", "C", "C", "C", "C", "C", "C", "C", "C", "C", "C", "C", "C", "C", "C", "C", "C", "C", "C", "C", "C", "C", "C", "C", "C", "C", "C", "C", "C", "C", "C", "C", "C", "C", "C", "C", "C", "C", "C", "C", "C", "C", "C", "C", "C", "C", "C", "C", "C", "C", "C", "C", "C", "C", "C", "C", "C", "C", "C", "C", "C", "C", "C", "C", "C", "C", "C", "C", "C", "C", "C", "C", "C", "C", "C", "C", "C", "C", "C", "C", "C", "C", "C", "C", "C", "C", "C", "C", "C", "C", "C", "C", "C", "C", "C", "C", "C", "C", "C", "C", "C", "C", "C", "F", "F", "F", "F", "F", "F", "F", "F", "W", "W", "W", "W", "W", "W", "W", "W", "W", "W", "W", "W", "W", "W", "W", "W", "W", "W", "W", "W"], "cartesian_positions_angstrom": [[0.069, 1.875, -15.49], [-4.963, 6.148, -15.484], [0.064, 4.726, -15.486], [-2.452, 4.011, -15.476], [-4.965, 3.299, -15.472], [1.321, 3.65, -13.381], [-6.24, 4.38, -13.36], [-1.189, 2.932, -13.368], [-3.716, 5.082, -13.346], [-3.707, 2.212, -13.342], [-3.767, 4.977, -10.736], [-1.263, 4.971, -10.714], [-6.291, 4.966, -10.713], [-1.265, 1.397, -10.693], [-5.036, 6.824, -10.568], [-0.012, 3.253, -10.578], [-5.021, 3.272, -10.555], [-2.519, 3.261, -10.566], [-3.773, 5.391, -9.397], [-3.777, 1.83, -9.386], [1.259, 1.829, -9.391], [-1.254, 1.829, -9.381], [-5.034, 6.218, -9.358], [-5.033, 2.66, -9.352], [0.0, 2.657, -9.36], [-2.516, 2.654, -9.348], [-3.776, 4.437, -8.192], [-1.261, 4.436, -8.187], [-6.296, 4.442, -8.189], [-1.258, 0.878, -8.185], [0.001, 0.016, -8.163], [-2.52, 3.576, -8.165], [0.003, 3.582, -8.173], [-5.037, 3.58, -8.163], [1.257, 1.788, -6.921], [-3.777, 5.349, -6.923], [-3.777, 1.789, -6.92], [-2.518, 2.673, -6.916], [-1.259, 1.787, -6.92], [-0.0, 2.679, -6.917], [-5.038, 6.233, -6.912], [-5.038, 2.677, -6.913], [-6.296, 4.45, -5.667], [-1.258, 4.454, -5.662], [-2.519, 3.564, -5.661], [-3.78, 4.453, -5.665], [-1.258, 0.894, -5.662], [-5.035, 3.564, -5.657], [-7.554, 3.564, -5.662], [-0.001, 3.565, -5.657], [-5.037, 2.674, -4.403], [1.257, 1.78, -4.404], [-1.259, 1.781, -4.4], [-5.037, 6.235, -4.408], [-3.78, 1.782, -4.402], [-3.777, 5.343, -4.406], [-2.518, 2.672, -4.402], [-0.001, 2.672, -4.405], [-5.036, 3.561, -3.147], [-3.777, 4.451, -3.147], [-2.518, 3.561, -3.147], [-1.259, 4.451, -3.147], [-5.036, 7.121, -3.147], [-6.294, 4.451, -3.147], [0.0, 3.561, -3.147], [-1.259, 0.89, -3.147], [-3.777, 5.341, -1.888], [-5.036, 2.67, -1.888], [-1.259, 5.341, -1.888], [-2.518, 2.67, -1.888], [1.259, 1.78, -1.888], [-5.036, 6.231, -1.888], [-1.259, 1.78, -1.888], [0.0, 2.67, -1.888], [-5.036, 3.561, -0.629], [-3.777, 4.451, -0.629], [-2.518, 3.561, -0.629], [-1.259, 4.451, -0.629], [-5.036, 7.121, -0.629], [-6.294, 4.451, -0.629], [0.0, 3.561, -0.629], [-1.259, 0.89, -0.629], [-3.777, 5.341, 0.629], [-5.036, 2.67, 0.629], [-3.777, 1.78, 0.629], [-2.518, 2.67, 0.629], [-6.294, 5.341, 0.629], [-5.036, 6.231, 0.629], [-1.259, 1.78, 0.629], [0.0, 2.67, 0.629], [-5.036, 3.561, 1.888], [-3.777, 4.451, 1.888], [-2.518, 3.561, 1.888], [-1.259, 4.451, 1.888], [-5.036, 7.121, 1.888], [-6.294, 4.451, 1.888], [0.0, 3.561, 1.888], [-1.259, 0.89, 1.888], [-3.777, 5.341, 3.147], [-5.036, 2.67, 3.147], [-3.777, 1.78, 3.147], [-2.518, 2.67, 3.147], [-6.294, 5.341, 3.147], [-5.036, 6.231, 3.147], [-1.259, 1.78, 3.147], [0.0, 2.67, 3.147], [-0.004, 0.001, 4.403], [-1.26, 4.451, 4.402], [-6.297, 4.451, 4.404], [-3.779, 4.45, 4.404], [-5.039, 3.558, 4.406], [-0.0, 3.56, 4.405], [-1.26, 0.893, 4.401], [-2.519, 3.562, 4.404], [-3.775, 1.78, 5.66], [-2.518, 2.67, 5.663], [-3.777, 5.34, 5.659], [1.258, 1.777, 5.661], [-5.037, 6.23, 5.663], [-1.26, 1.78, 5.66], [-5.036, 2.666, 5.664], [0.0, 2.669, 5.664], [-3.78, 4.451, 6.914], [-1.262, 4.454, 6.911], [-1.261, 0.895, 6.919], [-2.519, 3.566, 6.918], [-6.295, 4.451, 6.914], [-5.038, 3.56, 6.924], [-0.002, 0.007, 6.921], [-0.003, 3.569, 6.919], [-3.782, 5.357, 8.161], [-3.776, 1.798, 8.163], [-1.26, 1.799, 8.171], [1.259, 1.795, 8.162], [-2.519, 2.658, 8.188], [0.0, 2.658, 8.185], [-5.038, 6.221, 8.191], [-5.038, 2.652, 8.196], [-3.779, 4.428, 9.34], [-1.261, 4.429, 9.343], [-6.296, 4.429, 9.351], [-1.264, 0.87, 9.356], [-2.52, 3.606, 9.391], [-0.002, 3.602, 9.393], [-0.003, 0.041, 9.401], [-5.037, 3.602, 9.4], [-3.767, 5.052, 10.54], [-1.262, 5.044, 10.552], [-1.275, 1.468, 10.576], [-6.293, 5.039, 10.565], [-0.013, 3.176, 10.712], [-2.518, 3.192, 10.724], [-5.033, 6.743, 10.735], [-5.027, 3.199, 10.748], [-2.497, 4.084, 13.313], [-5.025, 3.39, 13.315], [-5.033, 6.256, 13.328], [-2.5, 1.245, 13.343], [0.008, 1.97, 13.352], [-3.765, 5.173, 15.441], [-3.77, 2.326, 15.446], [-6.279, 4.462, 15.452], [-1.252, 3.04, 15.457], [1.272, 3.749, 15.461], [0.01, 1.969, 17.695], [-2.509, 1.259, 17.695], [-2.51, 4.107, 17.691], [-5.026, 3.393, 17.69], [-5.024, 6.24, 17.692], [-1.253, 3.039, 19.926], [-3.771, 2.327, 19.929], [-3.769, 5.173, 19.929], [-6.286, 4.46, 19.927], [1.266, 3.75, 19.925]]}, "structure_relaxed_in_r2scan": {"lattice_angstrom": [[2.518, 3.561, 0.0], [-7.553, 3.561, 0.0], [-0.067, 0.076, 39.59]], "species": ["W", "W", "W", "W", "W", "W", "W", "W", "W", "W", "F", "F", "F", "F", "F", "F", "F", "F", "C", "C", "C", "C", "C", "C", "C", "C", "C", "C", "C", "C", "C", "C", "C", "C", "C", "C", "C", "C", "C", "C", "C", "C", "C", "C", "C", "C", "C", "C", "C", "C", "C", "C", "C", "C", "C", "C", "C", "C", "C", "C", "C", "C", "C", "C", "C", "C", "C", "C", "C", "C", "C", "C", "C", "C", "C", "C", "C", "C", "C", "C", "C", "C", "C", "C", "C", "C", "C", "C", "C", "C", "C", "C", "C", "C", "C", "C", "C", "C", "C", "C", "C", "C", "C", "C", "C", "C", "C", "C", "C", "C", "C", "C", "C", "C", "C", "C", "C", "C", "C", "C", "C", "C", "C", "C", "C", "C", "C", "C", "C", "C", "C", "C", "C", "C", "C", "C", "C", "C", "C", "C", "C", "C", "C", "C", "C", "C", "F", "F", "F", "F", "F", "F", "F", "F", "W", "W", "W", "W", "W", "W", "W", "W", "W", "W", "W", "W", "W", "W", "W", "W", "W", "W", "W", "W"], "cartesian_positions_angstrom": [[0.072, 1.875, -16.569], [-4.963, 6.147, -16.572], [0.074, 4.722, -16.569], [-2.444, 4.011, -16.572], [-4.962, 3.299, -16.573], [1.333, 3.654, -14.399], [-6.219, 4.364, -14.405], [-1.186, 2.943, -14.398], [-3.703, 5.078, -14.406], [-3.704, 2.234, -14.404], [-3.777, 4.85, -10.619], [-1.261, 4.857, -10.62], [-6.292, 4.858, -10.621], [-1.26, 1.296, -10.624], [-5.036, 6.704, -10.622], [-0.001, 3.148, -10.622], [-5.038, 3.142, -10.626], [-2.518, 3.143, -10.628], [-3.777, 5.365, -9.379], [-3.778, 1.804, -9.378], [1.258, 1.806, -9.379], [-1.26, 1.805, -9.382], [-5.035, 6.202, -9.377], [-5.037, 2.641, -9.38], [-0.001, 2.641, -9.378], [-2.519, 2.64, -9.382], [-3.777, 4.436, -8.179], [-1.26, 4.434, -8.179], [-6.294, 4.437, -8.18], [-1.259, 0.876, -8.18], [-0.0, 0.012, -8.18], [-2.519, 3.57, -8.182], [0.0, 3.572, -8.18], [-5.036, 3.572, -8.181], [1.259, 1.78, -6.923], [-3.776, 5.34, -6.922], [-3.778, 1.78, -6.923], [-2.519, 2.668, -6.923], [-1.259, 1.78, -6.923], [0.0, 2.668, -6.923], [-5.035, 6.229, -6.922], [-5.036, 2.669, -6.923], [-6.295, 4.45, -5.664], [-1.258, 4.45, -5.664], [-2.518, 3.56, -5.664], [-3.778, 4.45, -5.664], [-1.259, 0.889, -5.664], [-5.036, 3.56, -5.665], [-7.553, 3.559, -5.664], [-0.0, 3.56, -5.665], [-5.036, 2.67, -4.406], [1.258, 1.78, -4.406], [-1.258, 1.78, -4.406], [-5.036, 6.23, -4.405], [-3.776, 1.781, -4.406], [-3.777, 5.341, -4.406], [-2.517, 2.67, -4.405], [0.0, 2.67, -4.406], [-5.036, 3.561, -3.147], [-3.777, 4.451, -3.147], [-2.518, 3.561, -3.147], [-1.259, 4.451, -3.147], [-5.036, 7.121, -3.147], [-6.294, 4.451, -3.147], [0.0, 3.561, -3.147], [-1.259, 0.89, -3.147], [-3.777, 5.341, -1.888], [-5.036, 2.67, -1.888], [-1.259, 5.341, -1.888], [-2.518, 2.67, -1.888], [1.259, 1.78, -1.888], [-5.036, 6.231, -1.888], [-1.259, 1.78, -1.888], [0.0, 2.67, -1.888], [-5.036, 3.561, -0.629], [-3.777, 4.451, -0.629], [-2.518, 3.561, -0.629], [-1.259, 4.451, -0.629], [-5.036, 7.121, -0.629], [-6.294, 4.451, -0.629], [0.0, 3.561, -0.629], [-1.259, 0.89, -0.629], [-3.777, 5.341, 0.629], [-5.036, 2.67, 0.629], [-3.777, 1.78, 0.629], [-2.518, 2.67, 0.629], [-6.294, 5.341, 0.629], [-5.036, 6.231, 0.629], [-1.259, 1.78, 0.629], [0.0, 2.67, 0.629], [-5.036, 3.561, 1.888], [-3.777, 4.451, 1.888], [-2.518, 3.561, 1.888], [-1.259, 4.451, 1.888], [-5.036, 7.121, 1.888], [-6.294, 4.451, 1.888], [0.0, 3.561, 1.888], [-1.259, 0.89, 1.888], [-3.777, 5.341, 3.147], [-5.036, 2.67, 3.147], [-3.777, 1.78, 3.147], [-2.518, 2.67, 3.147], [-6.294, 5.341, 3.147], [-5.036, 6.231, 3.147], [-1.259, 1.78, 3.147], [0.0, 2.67, 3.147], [-0.0, 0.0, 4.406], [-1.259, 4.451, 4.406], [-6.294, 4.45, 4.406], [-3.777, 4.45, 4.405], [-5.035, 3.56, 4.406], [0.0, 3.561, 4.405], [-1.258, 0.891, 4.407], [-2.517, 3.561, 4.405], [-3.777, 1.782, 5.664], [-2.518, 2.671, 5.663], [-3.776, 5.34, 5.664], [1.259, 1.78, 5.664], [-5.035, 6.23, 5.664], [-1.26, 1.781, 5.666], [-5.037, 2.671, 5.664], [-0.0, 2.671, 5.664], [-3.776, 4.45, 6.922], [-1.26, 4.45, 6.921], [-1.258, 0.888, 6.923], [-2.518, 3.561, 6.921], [-6.294, 4.448, 6.922], [-5.034, 3.56, 6.923], [-0.0, -0.001, 6.922], [-0.001, 3.562, 6.922], [-3.776, 5.353, 8.181], [-3.777, 1.793, 8.181], [-1.261, 1.793, 8.182], [1.259, 1.792, 8.181], [-2.519, 2.657, 8.177], [-0.001, 2.656, 8.177], [-5.035, 6.217, 8.179], [-5.035, 2.658, 8.18], [-3.777, 4.42, 9.38], [-1.26, 4.42, 9.38], [-6.295, 4.423, 9.383], [-1.259, 0.862, 9.384], [-2.519, 3.584, 9.377], [0.0, 3.586, 9.374], [-0.0, 0.025, 9.376], [-5.036, 3.586, 9.378], [-3.778, 4.913, 10.632], [-1.258, 4.907, 10.634], [-1.259, 1.355, 10.636], [-6.295, 4.914, 10.635], [-0.0, 3.063, 10.609], [-2.52, 3.067, 10.615], [-5.032, 6.627, 10.614], [-5.037, 3.067, 10.616], [-2.514, 4.09, 14.148], [-5.031, 3.376, 14.149], [-5.03, 6.222, 14.151], [-2.512, 1.239, 14.146], [0.007, 1.95, 14.146], [-3.771, 5.155, 16.313], [-3.771, 2.306, 16.312], [-6.289, 4.443, 16.313], [-1.253, 3.018, 16.31], [1.264, 3.731, 16.311], [0.006, 1.951, 18.545], [-2.512, 1.238, 18.545], [-2.512, 4.086, 18.545], [-5.03, 3.374, 18.546], [-5.03, 6.224, 18.546], [-1.253, 3.018, 20.784], [-3.77, 2.306, 20.783], [-3.771, 5.155, 20.783], [-6.289, 4.443, 20.783], [1.265, 3.731, 20.784]]}}], "run_times": ["structure search with the learned potential PET-MAD, 2 runs (120 to 174 atoms): 1,143 to 1,557 s each on 16 vCPUs (AMD EPYC).", "r²SCAN relaxation in our DFT code, 2 runs (120 to 174 atoms): 217 to 677 s each on 16 vCPUs (AMD EPYC).", "r²SCAN single point in our DFT code, 2 runs (120 to 174 atoms): 337 to 550 s each on 16 vCPUs (AMD EPYC, Intel Xeon)."]}